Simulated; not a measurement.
{"formula": "C4H8GeO8", "space_group": "P2_1/c", "property": "effective masses", "method": {"name": "r²SCAN+rVV10 without spin–orbit coupling or phonons, as the bare bands' conductivity masses, averaged over each edge's carriers at 300 K", "program": "The DFT code and BoltzTraP2 26.3.1"}, "notes": ["A carrier's mass is the harmonic mean over directions.", "The distance to the next band is the least at one k-point, among the states within 0.1 eV of the edge.", "Coordinates of k are in the reciprocal axes of the conventional cell.", "The remaining notes are on the crystal's structure and ground state.", "In a crystal of molecules, the gap in r²SCAN+rVV10 was typically 35 to 45% narrower than by G₀W₀ in our tests."], "structure": {"cell": {"a": 4.813, "b": 5.848, "c": 13.164, "beta": 104.38}, "sites": [["Ge", "2a", 0, 0, 0], ["H", "4e", 0.1205, 0.1959, 0.3764], ["H", "4e", 0.4013, 0.142, 0.2549], ["H", "4e", 0.397, 0.1231, 0.9099], ["H", "4e", 0.4691, 0.7163, 0.8423], ["C", "4e", 0.0879, 0.1704, 0.643], ["C", "4e", 0.3527, 0.1817, 0.1715], ["O", "4e", 0.0654, -0.0026, 0.6937], ["O", "4e", 0.1083, 0.7344, 0.939], ["O", "4e", 0.2271, 0.1925, 0.9303], ["O", "4e", 0.3167, 0.5214, 0.6113]], "relaxed_in": "r²SCAN+rVV10", "starting_structure": "a measured one from the Crystallography Open Database"}, "values": {"electron_mass_mₑ": 6.9, "electron_masses_by_direction_mₑ": {"at 23° from [10−1]": 3.7, "along b": 7.6, "at 28° from [101]": 30}, "electron_density_of_states_mass_mₑ": 8.8, "effective_density_of_conduction_states_at_300_K_per_cm3": 6.5e+20, "conduction_bottom_at": "Γ", "distance_to_the_next_conduction_band_eV": 0.0, "hole_mass_mₑ": 8.2, "hole_masses_by_direction_mₑ": {"at 5° from a": 4.6, "along b": 12, "at 5° from the normal to the ab plane": 15}, "hole_density_of_states_mass_mₑ": 12, "effective_density_of_valence_states_at_300_K_per_cm3": 1e+21, "valence_top_at": "near k = (0, 0.38, 0)", "distance_to_the_next_valence_band_eV": 0.0}, "ground_state": {"method": "r²SCAN+rVV10", "program": "dft", "energy_above_hull_meV_per_atom": 114, "magnetic_order": "none"}, "notes_on_the_results": {"notes": ["The remaining notes are on the crystal's structure and ground state.", "Its volume ends 7% smaller than in the measured structure from which it began. The calculation leaves out thermal and zero-point expansion."], "on_the_method": {"known_error": "We have no test on crystals of molecules or on bands as narrow as its electrons' and holes', whose masses depend strongly on the functional, and whose real carriers often hop as small polarons."}}, "run_times": {"this_property": ["r²SCAN+rVV10 single point with band energies, 7 runs (42 atoms, 30 k-points): from 7 s (bands at 46 k-points) to 74 s (bands at 320 k-points) on 16 vCPUs, summing to 3.4 min.", "BoltzTraP2, band interpolation and Boltzmann transport (42 atoms, 11 bands, 599 irreducible k-points): 27 s on 4 vCPUs (AMD EPYC).", "Together these used 56 vCPU-minutes."]}}